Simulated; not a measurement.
{"formula": "Hf3MnFe2", "space_group": "P4/mmm", "property": "electric field gradients and quadrupole couplings", "method": {"name": "r²SCAN", "program": "dft", "known_error": "In our tests on 74 crystals, none a known magnet or with a U, 83 quadrupole couplings lay typically 10% from the measured ones, but small ones can be far off, and in four salts with nearly degenerate d orbitals Fe's Mössbauer splittings were mostly 1.6 to 3 times too large."}, "notes": ["The gradients are for atoms at rest. Vzz is the tensor's principal value of largest size. A coupling is the size of eQVzz/h, for the isotope's tabulated quadrupole moment Q (Stone, IAEA, INDC(NDS)-0833, 2021). A site's number counts its element's sites in the structure's order.", "Spin–orbit coupling is left out, which can move the gradients at and beside Hf. In our tests it moved some heavy elements' by next to nothing, and Bi's in Bi₂Se₃ by over half.", "The gradients are those of the magnetic state, whose order, uneven filling of the orbitals or slight distortion can give a site a gradient or an asymmetry that the structure's symmetry forbids. Where it makes a site's atoms differ, the largest is given. An NQR line leaves out the hyperfine field of that order, which would split it.", "The remaining notes are on the crystal's structure and ground state.", "r²SCAN puts the magnetic metals Cr, Fe and Co too low in energy beside many of their compounds, so one that has been made can seem unstable, most of all where that element is among its competing phases.", "r²SCAN can give a metal moments that are too large, or that the real one lacks, and can choose the wrong order."], "caution": "Some of these results are doubtful; see the notes after them.", "structure": {"cell": {"a": 3.171, "c": 9.566}, "sites": [["Hf", "1a", 0, 0, 0], ["Hf", "2g", 0, 0, 0.3225], ["Mn", "1d", 0.5, 0.5, 0.5], ["Fe", "2h", 0.5, 0.5, 0.1631]], "relaxed_in": "r²SCAN", "starting_structure": "a calculated one from the Alexandria database"}, "values": {"sites": {"Hf1": {"Vzz_1e21_V_per_m2": 3.06, "asymmetry": 0.0, "isotope": "177Hf", "quadrupole_coupling_size_MHz": 249, "highest_NQR_line_MHz": 53.4}, "Hf2": {"Vzz_1e21_V_per_m2": 2.97, "asymmetry": 0.0, "isotope": "177Hf", "quadrupole_coupling_size_MHz": 242, "highest_NQR_line_MHz": 51.8}, "Mn": {"Vzz_1e21_V_per_m2": -0.64, "asymmetry": 0.0, "Vzz_axis": "along c", "isotope": "55Mn", "quadrupole_coupling_size_MHz": 5.1, "highest_NQR_line_MHz": 1.53}, "Fe": {"Vzz_1e21_V_per_m2": -0.15, "asymmetry": 0.0}}}, "ground_state": {"method": "r²SCAN", "program": "dft", "energy_above_hull_meV_per_atom": 86, "magnetic_order": "antiferromagnetic"}, "notes_on_the_results": {"notes": ["By Löwdin's projections, Mn's d orbitals hold 5.77 electrons, and dxy + dx²−y² − (dxz + dyz)/2 − dz² is −0.02, with z along the axis of Vzz. These counts move charge from anions to cations, so they compare only between sites with like neighbours, and to about 0.03 electron. A positive imbalance makes Vzz more positive, but uneven p orbitals, which aren't counted, often outweigh it.", "At Hf1, Hf2 and Fe, a coarser mesh of k-points may change the gradient by up to a quarter, or by 0.04 × 10²¹ V/m² where it is small.", "The remaining notes are on the crystal's structure and ground state.", "Against the structure on which the magnetic orders were first compared, the lowest one's relaxation strains the crystal by up to 2.0% and shifts atoms by up to 0.04 Å."]}, "run_times": {"this_property": ["r²SCAN single point with electric field gradients, 2 runs (12 atoms, spin-polarised): 28 s (484 k-points) and 62 s (968 k-points) on 16 vCPUs (AMD EPYC).", "r²SCAN single point (12 atoms, 484 k-points, spin-polarised): 33 s on 16 vCPUs (AMD EPYC).", "Together these used 33 vCPU-minutes."]}}